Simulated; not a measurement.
{"formula": "Zn3In2Se6", "space_group": "R3", "property": "point defect", "of": {"defect": "In vacancy", "site": ["In", "3a", 0, 0, 0.4964]}, "method": {"name": "r²SCAN+rVV10 supercell at one k-point, searched from several starting structures in PBEsol, corrected for its size, and set against HSE06's band edges", "program": "VASP 6.6.1, with our DFT code for the band edges and the permittivity, and pydefect 0.10.1 for the correction", "known_error": "This sort of defect wasn't checked systematically, but donors' levels deeper than 0.1 eV were 0.4 eV from measured ones on average, and anion vacancies' 0.6 eV, and localised holes were up to 0.8 eV too deep; formation energies were 0.5 eV off for Schottky and Frenkel pairs, nearly all in halides, and a like calculation of neutral oxygen vacancies was 0.8 eV off."}, "notes": ["Charges from +3 to −3 were calculated, in a supercell of 55 atoms whose images lie 10.4 Å apart. There, at one mean-value k-point, away from Γ, VASP relaxed 41 defect structures with PBEsol, and then, with r²SCAN+rVV10, the best at each charge that the defect held. A relaxation stops, often at its first step in the second functional, once it is predicted to gain under 4 meV more in the first or 8 meV in the second, and that gain is counted. One that runs out of steps may have up to 50 meV left. The size correction (after Kumagai and Oba) uses a static permittivity of 9.7 to 11.1 by axis. Of two sites it is on the one that is lowest at a charge of −3, by 0.09 eV in PBEsol. Its other charges were started only there, and on another site its levels may differ.", "The remaining notes are on the crystal's structure and ground state.", "The gap in r²SCAN+rVV10 is typically 20 to 30% too narrow, by our tests."], "caution": "Some of these results are doubtful; see the notes after them.", "values": {"host_band_gap_eV": 1.88, "stable_charges": [2, 1, 0, -1, -2, -3], "further_charges_may_be_stable": true, "transition_levels": [{"charges": "+2/+1", "above_valence_band_eV": 0.35, "below_conduction_band_eV": 1.53}, {"charges": "+1/0", "above_valence_band_eV": 0.51, "below_conduction_band_eV": 1.38}, {"charges": "0/-1", "above_valence_band_eV": 0.52, "below_conduction_band_eV": 1.37}, {"charges": "-1/-2", "above_valence_band_eV": null, "below_conduction_band_eV": null}, {"charges": "-2/-3", "above_valence_band_eV": 1.69, "below_conduction_band_eV": 0.19, "kind": "hole localised at the defect"}], "formation_energy_with_fermi_level_at_valence_band_top_eV": {"+3": 1.77, "+2": 1.61, "+1": 1.97, "0": 2.48, "-1": 2.99, "-2": 4.03, "-3": 5.72}, "formation_energy_with_fermi_level_in_mid_gap_eV": 2.05, "growth_for_these_energies": {"favours_the_defect": "most", "chemical_potentials_from_elements_at_0_K_eV": {"In": -1.75}, "in_equilibrium_with": ["the phases into which the crystal would decompose, in its place", "elemental Se", "solid ZnSe from the Materials Project", "solid ZnIn₂Se₄ from the Materials Project"]}, "opposite_growth": {"chemical_potentials_from_elements_at_0_K_eV": {"In": -0.42}, "in_equilibrium_with": ["the phases into which the crystal would decompose, in its place", "solid ZnSe from the Materials Project", "solid ZnIn₂Se₄ from the Materials Project", "solid InSe from the Materials Project"], "adds_to_formation_energy_eV": 1.33}, "unpaired_electrons": {"+2": 1, "+1": 0, "0": 1, "-1": 0, "-2": 1, "-3": 0}, "capture_of_a_carrier": {"charge_before": 0, "captures": "electron", "zero_phonon_line_eV": 1.37, "relaxation_energy_eV": 0.3, "mean_phonon_energy_meV": 20, "huang_rhys_factor": 15.3, "classical_barrier_to_nonradiative_capture_eV": 0.95, "emission_peak_if_radiative_eV": 1.07, "emission_width_at_300_K_eV": 0.3}}, "structure": {"cell": {"a": 6.956, "c": 19.848}, "sites": [["Zn", "9b", 0.0016, 0.3139, 0], ["In", "3a", 0, 0, 0.1632], ["In", "3a", 0, 0, 0.4964], ["Se", "3a", 0, 0, 0.2957], ["Se", "3a", 0, 0, 0.6279], ["Se", "3a", 0, 0, 0.9503], ["Se", "9b", 0.0363, 0.3699, 0.456]], "relaxed_in": "r²SCAN+rVV10", "starting_structure": "a calculated one, made by putting other elements into a structure from the Materials Project or the Crystallography Open Database and relaxing it with the learned potential PET-OMat"}, "ground_state": {"method": "r²SCAN+rVV10", "program": "our DFT code", "energy_above_hull_meV_per_atom": 19, "magnetic_order": "none"}, "notes_on_the_results": {"notes": ["Aligned by the mean electrostatic potential, HSE06's valence-band top lies 0.30 eV below r²SCAN+rVV10's, and its conduction-band bottom 0.20 eV above r²SCAN+rVV10's, whose gap is 1.38 eV with the supercell's settings. Unless it is said below, a deep level stays put while those edges move, so its depth changes by that edge's shift.", "The level (−1/−2) isn't settled, since if the localised hole comes out too deep, it comes out too near the valence band. The crossing (−1/−3) doesn't depend on that, and lies 1.37 eV above the valence-band top. At the level (−2/−3) the hole is localised on a pair of Se that were 3.76 Å apart. Its energy is taken from the orbital that it empties, in the distorted cell with that orbital filled, since r²SCAN would spread it out, and moves with the valence-band top from r²SCAN to HSE06.", "At a charge of −3, its 4 nearest Se (at first 2.58 to 2.61 Å away) move about 0.25 Å inwards. At a charge of −1, one Se atom nearby moves 1.3 Å towards the site, and then has 1 Se at 2.46 Å, 1 Zn at 2.60 Å and 1 In at 2.69 Å. At a charge of 0, with one unpaired electron and 57% of the atoms' spin on one Se, one Se atom nearby moves 1.3 Å towards the site, and then has 1 Se at 2.46 Å, 1 Zn at 2.62 Å and 1 In at 2.76 Å. At a charge of +1, one Se atom nearby moves 3.0 Å, into the empty site, and then has 3 Se at 2.55 to 2.66 Å. At a charge of +2, with one unpaired electron and 89% of the atoms' spin on four Se, one Se atom nearby moves 2.7 Å, into the empty site, and then has 3 Se at 2.49 to 2.57 Å. At a charge of −2 the defect has the localised hole. It is shared by two Se, which close from 3.76 to 3.33 Å and hold 37% of its orbital each.", "These energies put the crystal 19 meV per atom above its competing phases of other formulas, which is within the functional's error, so it is taken as level with them, which narrows the chemical potentials' range or fixes them.", "At a charge of 0 the defect can capture an electron from the conduction-band bottom, which frees 1.37 eV. The atoms then move, by 3.9 amu^½ Å in mass-weighted distance, and give 0.30 eV to phonons, so the emission peaks at 1.07 eV. Of that relaxation, 0.08 eV is the correction for the cell's size, mostly for the ions' polarisation beyond it. The motion and its forces are only those within the cell. By the forces that set off that motion, the phonons' mean energy is 20 meV, and so the Huang–Rhys factor is 15. That makes the band 0.18 eV wide at half its height in the cold, and 0.30 eV at 300 K. The two states' parabolas cross 0.95 eV up, which is the classical barrier to capture without light. Any error in HSE06's gap passes into these energies. Stiff modes rule the phonons' mean energy, so the Huang–Rhys factor is a lower bound. In our tests in GaN, this method's emission peaks were 0.15 to 0.9 eV too low.", "At a charge of +3 and +1 at least one starting structure didn't settle, or rearranged the whole cell, and is left out. At a charge of −1 or above, the vacancy's holes can bond the anions around it in many ways. So further starting structures brought those anions together, or moved one towards the empty site. The most promising new structures, if any, were also relaxed in r²SCAN+rVV10, and count where it finds them clearly lower. A still lower one isn't ruled out.", "With the Fermi level at the conduction-band bottom, Zn on In's site and a distant vacancy of Zn together cost 1.0 eV less, so there this vacancy may turn into such a pair.", "These numbers aren't settled, and are only for information. Counted from the valence-band top, the runs put the level (−1/−2) at 1.04 eV.", "The size correction reaches 2.2 eV, so the energy at a charge of −3 is less sure. The charges +1 and 0 are stable by 0.08 eV at most, which is within this method's error, so they may not all be stable. At a charge of +1 and +2 it has in effect become Se on In's site beside a vacancy of Se. No barrier to that change was calculated, so a plain vacancy may persist, with other levels. Only the nearest neighbours are listed, so longer bonds may be left out."]}, "run_times": {"this_property": ["Our DFT code, r²SCAN single point, 2 runs (11 atoms): 11 s (50 k-points) and 24 s (162 k-points) on 4 vCPUs (AMD EPYC).", "Our DFT code, r²SCAN single point with band energies, 4 runs (11 atoms): from 11 s (50 k-points, bands at 3 k-points) to 28 s (81 k-points, bands at 4 k-points) on 4 vCPUs, summing to 77 s.", "Our DFT code, HSE06 single point (11 atoms, 4×4×4 k-mesh): 53 s on 16 vCPUs (AMD EPYC).", "Our DFT code, r²SCAN DFPT Γ-point phonons, permittivity and Born charges with their ground state (11 atoms, 98 k-points, further k-points of its own for the field's response): 72 s on 16 vCPUs (AMD EPYC).", "pydefect, finite-size charge corrections, 52 runs: 2 to 4 s each on 4 vCPUs (AMD EPYC), summing to 2.0 min.", "Its runs, timed or not, include those on the perfect crystal, and any on an element, but not those behind its hull of competing phases."]}}